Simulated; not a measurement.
{"formula": "NbCr2", "space_group": "Fd-3m", "property": "the elastic constants, and the bulk, shear and Young's moduli", "method": {"name": "small strains, starting from the crystal as relaxed in r²SCAN+D4", "program": "our DFT code", "run_in": "r²SCAN+D4", "as_run": ["Our DFT code strained the relaxed crystal, in r²SCAN+D4."], "in_general": "The cell is strained slightly along each independent direction, its atoms are relaxed, and the elastic constants are read from the stresses, in the ground state's own method and magnetic order. The moduli are Hill's means for a dense polycrystal at 0 K. They say how a perfect crystal gives at first, and nothing of when it yields or breaks. Our DFT code, VASP or ABINIT gives the forces and stresses, and our own scripts fit the constants to them. Outside our DFT code they also relax the atoms, and they correct VASP's stress for its cutoff."}, "notes": ["Our DFT code strained the relaxed crystal, in r²SCAN+D4."], "structure": {"origin_choice": 2, "cell": {"a": 6.901}, "sites": [["Nb", "8a", 0.125, 0.125, 0.125], ["Cr", "16d", 0.5, 0.5, 0.5]], "relaxed_in": "r²SCAN+D4", "starting_structure": "a measured one from the Crystallography Open Database"}, "values": {"bulk_modulus_in_GPa": 246, "shear_modulus_in_GPa": 64, "Young's_modulus_in_GPa": 177}, "notes_on_the_results": {"notes": ["Elastic constants in GPa (atoms relaxed under strains of about 2%): C₁₁ = 314, C₁₂ = 212, C₄₄ = 74.4.", "A polycrystal, by Hill's mean: bulk modulus 246 GPa, shear modulus 63.9 GPa, Young's modulus 177 GPa, Poisson's ratio 0.38.", "A scan of these strained cells with the program dftd4 found no sharp step in D4."]}, "run_times": {"this_calculation": ["Our DFT code, r²SCAN+D4 relaxation in a fixed cell for the elastic constants, 3 runs (6 atoms, 14×14×14 k-mesh): from 3 s (1 step) to 53 s (3 steps) on 16 vCPUs, summing to 89 s.", "dftd4, D4 dispersion coefficients under strain (6 atoms): 1 s on 4 vCPUs (AMD EPYC).", "Together these used 24 vCPU-minutes."]}}